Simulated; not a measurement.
{"formula": "PdSbSe", "space_group": "P2_13", "property": "shifts of the vibrations at Γ with pressure", "method": {"name": "harmonic modes at Γ, from force constants by perturbation theory in r²SCAN, in cells with 2% less and more volume, with the shape and atoms relaxed", "program": "The DFT code, with our own scripts for the modes and their slopes", "known_error": "In our only test on a metal, Sb, the slope was nearly twice the measured one, while in 14 insulators without moments, half of 62 measured slopes, all under 10 cm⁻¹ per GPa, were met within 0.4."}, "notes": ["A Grüneisen parameter is −d ln ν/d ln V, and a slope is that times the frequency over the bulk modulus, both at zero pressure and 0 K.", "In our tests, two codes' Grüneisen parameters differed by up to 0.15 for lines above 170 cm⁻¹, and mostly by up to 0.4 for those from 90 to 150, and none under 90 was compared. For a line near 90 cm⁻¹ that pressure softens fast, they were −5.9 and −4.4.", "In our tests on 20 non-magnetic metals in r²SCAN, 1.5 times the k-points along each axis changed the highest line's Grüneisen parameter by 3% or less in 18, and by 10 and 14% in the other two.", "The k-points can move a metal's low modes far: in our tests a denser mesh raised one by half in one metal, and made a large imaginary one real in another.", "The values leave out spin–orbit coupling."], "caution": "Some of these results are doubtful; see the notes after them.", "structure": {"cell": {"a": 6.389}, "sites": [["Pd", "4a", 0.2515, 0.2515, 0.2515], ["Sb", "4a", 0.6283, 0.6283, 0.6283], ["Se", "4a", 0.8675, 0.8675, 0.8675]], "relaxed_in": "r²SCAN", "starting_structure": "a measured one from the Crystallography Open Database"}, "values": {"highest_mode_slope_cm-1_per_GPa": 1.9, "highest_mode_gruneisen_parameter": 0.93, "least_gruneisen_parameter_of_modes_from_50_cm-1": 0.0, "modes": [{"frequency_cm-1": 74, "symmetry": "T", "allowed_in": "Raman and infrared", "gruneisen_parameter": 0.0, "slope_cm-1_per_GPa": 0.0, "kinetic_energy_and_motion": "Sb 43%, Pd 29%, Se 28%"}, {"frequency_cm-1": 75, "symmetry": "A", "allowed_in": "Raman", "gruneisen_parameter": 0.6, "slope_cm-1_per_GPa": 0.5, "kinetic_energy_and_motion": "Sb 59%, Se 24%, Pd 16%"}, {"frequency_cm-1": 84, "symmetry": "E", "allowed_in": "Raman", "gruneisen_parameter": 0.7, "slope_cm-1_per_GPa": 0.6, "kinetic_energy_and_motion": "Pd 45%, Sb 44%"}, {"frequency_cm-1": 109, "symmetry": "T", "allowed_in": "Raman and infrared", "gruneisen_parameter": 0.3, "slope_cm-1_per_GPa": 0.4, "kinetic_energy_and_motion": "Sb 46%, Pd 41%"}, {"frequency_cm-1": 134, "symmetry": "E", "allowed_in": "Raman", "gruneisen_parameter": 2.0, "slope_cm-1_per_GPa": 2.9, "kinetic_energy_and_motion": "Se 74%, Sb 25%; stretches Pd–Se"}, {"frequency_cm-1": 135, "symmetry": "T", "allowed_in": "Raman and infrared", "gruneisen_parameter": 1.9, "slope_cm-1_per_GPa": 2.8, "kinetic_energy_and_motion": "Se 63%, Sb 28%"}, {"frequency_cm-1": 149, "symmetry": "A", "allowed_in": "Raman", "gruneisen_parameter": 1.5, "slope_cm-1_per_GPa": 2.5, "kinetic_energy_and_motion": "Pd 83%"}, {"frequency_cm-1": 151, "symmetry": "T", "allowed_in": "Raman and infrared", "gruneisen_parameter": 2.2, "slope_cm-1_per_GPa": 3.6, "kinetic_energy_and_motion": "Pd 82%; stretches Pd–Se"}, {"frequency_cm-1": 163, "symmetry": "T", "allowed_in": "Raman and infrared", "gruneisen_parameter": 2.2, "slope_cm-1_per_GPa": 3.9, "kinetic_energy_and_motion": "Se 76%, Sb 17%; stretches Pd–Se"}, {"frequency_cm-1": 176, "symmetry": "E", "allowed_in": "Raman", "gruneisen_parameter": 2.51, "slope_cm-1_per_GPa": 4.8, "kinetic_energy_and_motion": "Pd 54%, Sb 31%, Se 15%; stretches Pd–Se"}, {"frequency_cm-1": 178, "symmetry": "T", "allowed_in": "Raman and infrared", "gruneisen_parameter": 2.34, "slope_cm-1_per_GPa": 4.6, "kinetic_energy_and_motion": "Pd 43%, Sb 40%, Se 16%; stretches Pd–Se"}, {"frequency_cm-1": 180, "symmetry": "A", "allowed_in": "Raman", "gruneisen_parameter": 0.82, "slope_cm-1_per_GPa": 1.6, "kinetic_energy_and_motion": "Se 73%, Sb 26%; stretches Sb–Se"}, {"frequency_cm-1": 184, "symmetry": "T", "allowed_in": "Raman and infrared", "gruneisen_parameter": 1.81, "slope_cm-1_per_GPa": 3.7, "kinetic_energy_and_motion": "Pd 52%, Sb 41%"}, {"frequency_cm-1": 190, "symmetry": "T", "allowed_in": "Raman and infrared", "gruneisen_parameter": 0.93, "slope_cm-1_per_GPa": 1.9, "kinetic_energy_and_motion": "Se 61%, Sb 36%; stretches Sb–Se"}], "bulk_modulus_GPa": 91}, "ground_state": {"method": "r²SCAN", "program": "dft", "energy_above_hull_meV_per_atom": 0, "magnetic_order": "none"}, "notes_on_the_results": {"notes": ["If it's really a metal, free electrons largely hide the infrared lines.", "A separate calculation of its harmonic spectrum, by frozen waves, found no imaginary mode at its own wavevectors."]}, "run_times": {"this_property": ["r²SCAN relaxation in a fixed cell, 3 runs (12 atoms, 432 k-points): from 19 s (3 steps) to 23 s (4 steps) on 16 vCPUs (AMD EPYC), summing to 63 s.", "r²SCAN DFPT Γ-point phonons with their ground state, 3 runs (12 atoms, 432 k-points): 15 to 17 min each on 16 vCPUs (AMD EPYC), summing to 48 min.", "Together these used 13 vCPU-hours."]}}